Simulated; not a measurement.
{"formula": "Cu3(AsO4)2", "space_group": "P2_1/c", "property": "magnetic ground state among collinear orders", "method": {"name": "r²SCAN+U (U = 3 eV on Cu)", "program": "dft", "known_error": "It can choose the wrong order, or give one to a crystal that really has none, and on three antiferromagnets of divalent Cu in our tests, r²SCAN with a U made the strongest coupling 1.3 to 1.9 times the measured one. Its competing phases and elements may have used one too. Put on one zero, their energies agreed within 0.13 meV per atom in nine of ten, but about one magnetic run in fifty ended in another state."}, "notes": ["The moments are spins alone, and a site's is that within a sphere whose radius is about 0.4 of its atom's shortest bond.", "A label such as Cu1 counts that element's sites, in the structure's order.", "In our tests on ten oxides and oxychlorides of divalent Cu, the gap in r²SCAN with a U missed measured ones by 0.4 eV on average, and was from 1.0 too narrow to 0.4 too wide."], "caution": "Some of these results are doubtful; see the notes after them.", "values": {"magnetic_order": "antiferromagnetic", "kind_of_order_is_decided_in_this_method": true, "net_moment_μB_per_formula_unit": 0.0, "site_moments_μB": {"Cu1": [0.71, -0.71], "Cu2": [0.74, -0.74], "O1": [0.06, -0.06], "O3": [0.06, -0.06]}, "list_of_orders": [{"order": "the ground state's order (spins opposed in all of the Cu2–Cu2 pairs at 3.25 Å, all of the Cu1–Cu2 pairs at 3.30 Å, all at 3.73 Å and none at 4.35 Å)", "energy_meV_per_magnetic_atom": -10.4}, {"order": "spins opposed in half of the Cu2–Cu2 pairs at 3.25 Å, all of the Cu1–Cu2 pairs at 3.30 Å, all at 3.73 Å and half at 4.35 Å", "energy_meV_per_magnetic_atom": -7.9}, {"order": "spins opposed in half of the Cu2–Cu2 pairs at 3.25 Å, 3/4 of the Cu1–Cu2 pairs at 3.30 Å, 3/4 at 3.73 Å and 1/4 at 4.35 Å", "energy_meV_per_magnetic_atom": -7.3}, {"order": "parallel spins", "energy_meV_per_magnetic_atom": 0}]}, "structure": {"cell": {"a": 5.402, "b": 11.613, "c": 5.093, "beta": 111.65}, "sites": [["Cu", "2a", 0, 0, 0], ["Cu", "4e", 0.3594, 0.1628, 0.746], ["As", "4e", 0.2366, 0.6154, 0.1083], ["O", "4e", 0.0394, 0.1853, 0.4083], ["O", "4e", 0.2315, 0.0096, 0.7887], ["O", "4e", 0.2806, 0.5829, 0.8042], ["O", "4e", 0.4897, 0.1872, 0.1735]], "relaxed_in": "r²SCAN+U (U = 3 eV on Cu)", "starting_structure": "a measured one from the Crystallography Open Database"}, "ground_state": {"method": "r²SCAN+U", "program": "dft", "energy_above_hull_meV_per_atom": 0}, "notes_on_the_results": {"notes": ["By their coarse meshes of k-points, the list's energies can be several meV off.", "Spins are opposed in all of the Cu2–Cu2 pairs at 3.25 Å and in all of the Cu1–Cu2 pairs at 3.30 Å. The spins form alternating (010) layers, 2.0 Å apart.", "This is the lowest state found from 20 collinear starts. The list's distances and energies, per Cu, are from rougher runs with fewer k-points, on the structure relaxed from parallel spins. With the full k-points, and relaxed only where that promised a gain, this state lies 10.4 meV per Cu below parallel spins. Relaxing this order promised next to no gain, so its structure is the one to which the parallel start relaxed. The list leaves out further states, from −7.2 up.", "The electrons with a U may settle in several states, and this is the lowest that a search found in this cell."]}}